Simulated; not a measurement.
{"subject": "Segregation of B in place of Si to the coincidence interface of tetragonal WSi2(110) with Si-terminated 3C-SiC(111)", "series": ["Guests in place of Si at the coincidence interface of tetragonal WSi2(110) with Si-terminated 3C-SiC(111), in which the guest changes", "B in place of Si at the interfaces of WSi2 (C11b), in which the other material or the faces that meet changes"], "method": "Plane-wave PAW r²SCAN, at a cutoff of 390 eV, with no spin–orbit coupling, zero-point energy or entropy. The periodic cell has 144 sites and one guest for every 0.71 nm² of the interface, 9.0 Å from its images. Its size is fixed, and its second interface, whose atoms are held, is 13.6 Å away across the WSi2. The learned potential PET-MAD proposed forms at the interface from 63 starts. r²SCAN relaxed 9 of those forms, mostly the likeliest to be lowest. The perfect crystal, in a cell of 81 sites, was searched likewise. Throughout, the perfect crystal included, the guest replaces one Si atom. It may prefer another sort of site, which isn't compared here. A guest beside a vacancy wasn't tried, and a large one may lie lower there. Nor was it tried on the sites of the SiC or inside that, where it may lie lower. Relaxations ran to 0.015 eV/Å, looser than the program's default, on 6 k-points with a Gaussian smearing of 0.25 eV. Each energy is a single point on 35 k-points, at a smearing of 0.15 eV, with a search for lower electronic states, extrapolated to no smearing. In those the program solves a few k-points and interpolates to the rest, which isn't its default, and the search's trials take a coarser mesh. The other cells' meshes are about as dense. The other methods are such single points on r²SCAN's lowest structures, scaled to their own volume of WSi2: PBEsol (390 eV, lengths × 0.9988) and RPBE (390 eV, lengths × 1.011). Neighbours are an element's atoms up to 1.25 times as far as its nearest. A segregation energy is a form's energy less that of the guest's lowest form in the perfect crystal, so a negative one means that the interface binds it. The perfect crystal's lowest form was also relaxed in r²SCAN in a cell of 432 sites. That changes its lowest energy by -0.07 eV in r²SCAN, -0.06 eV in PBEsol and -0.05 eV in RPBE, and the segregation energies count from there. Whether the guest would dissolve or precipitate isn't tested.", "known_errors": "In our tests on 6 cases at interfaces, twice the area moved the lowest segregation energy by 0.04 eV on average (8% of the mean size, and at most 0.11 eV), and the change in the work of separation by 0.07 eV on average (8% of the mean size, and at most 0.18 eV). Harder searches on other potentials found a form over 0.05 eV lower, in the bulk or at the interface, in none of 20 random cases, and on the faces in 4 of 20. None of those tests had a compound wire or SiO2. In MoSi2 and WSi2 a defect's energy can converge slowly with the cell's size. So a weak binding's sign may differ at a lower coverage. ", "lab_check": "Too few measurements could be compared to pass or fail our segregation energies at interfaces. Against the only one, a loosely measured enthalpy at Al's interface with Al₂O₃, r²SCAN bound the guest too weakly, by 57% of the measured size.", "clean_interface": {"method": "r²SCAN", "surface_cells_of_wire_and_partner": [4, 9], "angle_between_their_shortest_lattice_vectors_deg": 0.2, "wire_strain_percent": 0, "partner_principal_strains_percent": [-1.7, -2.5], "wire_thickness_A": 13.6, "partner_thickness_A": 10.5, "wire_atoms_in_a_full_layer": 12, "wire_atoms_added_at_the_interface": 0, "wires_outer_layers": [{"atoms": 12, "spacing_from_the_partners_first_layer_A": 2.44}], "pairs_across_the_interface": {"Si-C": {"shortest_A": 3.12}, "Si-Si": {"shortest_A": 2.34, "within_2.66_A": {"pairs_per_nm2": 2.8, "mean_A": 2.35}}, "W-C": {"shortest_A": 3.35}, "W-Si": {"shortest_A": 2.52, "within_3.28_A": {"pairs_per_nm2": 9.9, "mean_A": 2.79}}}, "work_of_separation_J_m2": 3.45, "work_of_parting_one_layer_within_the_wire_J_m2": 3.96, "found_by": "learned potentials' searches over translations and the number of the wire's formula units, with the lowest forms relaxed in r²SCAN. The orientation and termination were chosen, and the interface was kept sharp."}, "in_the_perfect_crystal": [{"form": "in place of Si", "r²SCAN": {"site_without_the_guest": {"neighbours": "9 Si at a mean 2.88 Å and 5 W at a mean 2.61 Å", "Voronoi_volume_A3": 13.4}, "guest_to_neighbours_A": {"Si": [2.38, 2.63, 2.63, 2.63, 2.63], "W": [2.51, 2.51, 2.51, 2.52, 2.77]}, "guest_Voronoi_volume_A3": 12.8, "largest_move_of_the_host_A": 0.08, "guest_Bader_charge_e": -0.55}}], "at_the_interface": [{"form": "in place of Si, 0.8 Å from the plane (the roomiest site)", "such_places_per_nm2": 1.41, "r²SCAN": {"site_without_the_guest": {"neighbours": "5 Si at a mean 2.61 Å and 4 W at a mean 2.68 Å", "Voronoi_volume_A3": 14.8}, "guest_off_that_site_A": 0.79, "guest_to_neighbours_A": {"Si": [2.02, 2.12], "W": [2.27, 2.27, 2.79]}, "guest_Voronoi_volume_A3": 13.7, "largest_move_of_the_host_A": 0.17, "guest_Bader_charge_e": -1.29, "segregation_energy_eV": 0.09}}, {"form": "in place of Si, 3.5 Å from the plane", "such_places_per_nm2": 1.41, "r²SCAN": {"site_without_the_guest": {"neighbours": "5 W at a mean 2.59 Å and 9 Si at a mean 2.87 Å", "Voronoi_volume_A3": 13.2}, "guest_to_neighbours_A": {"W": [2.34, 2.54, 2.55, 2.55, 2.72], "Si": [2.51, 2.55, 2.57, 2.61, 2.61]}, "guest_Voronoi_volume_A3": 12.5, "largest_move_of_the_host_A": 0.12, "guest_Bader_charge_e": -0.57, "segregation_energy_eV": 0.26}}, {"form": "in place of Si, 3.5 Å from the plane (the tightest site)", "such_places_per_nm2": 1.41, "r²SCAN": {"site_without_the_guest": {"neighbours": "5 W at a mean 2.59 Å and 9 Si at a mean 2.88 Å", "Voronoi_volume_A3": 13.2}, "guest_to_neighbours_A": {"W": [2.36, 2.53, 2.55, 2.55, 2.72], "Si": [2.51, 2.54, 2.56, 2.6, 2.6]}, "guest_Voronoi_volume_A3": 12.5, "largest_move_of_the_host_A": 0.12, "guest_Bader_charge_e": -0.58, "segregation_energy_eV": 0.27}}, {"form": "in place of Si, 0.9 Å from the plane", "such_places_per_nm2": 1.41, "r²SCAN": {"site_without_the_guest": {"neighbours": "5 Si at a mean 2.60 Å and 4 W at a mean 2.66 Å", "Voronoi_volume_A3": 14.5}, "guest_off_that_site_A": 0.64, "guest_to_neighbours_A": {"Si": [2.07, 2.1], "W": [2.3, 2.3, 2.7]}, "guest_Voronoi_volume_A3": 13.4, "largest_move_of_the_host_A": 0.17, "guest_Bader_charge_e": -1.17, "segregation_energy_eV": 0.37}}, {"form": "in place of Si, 3.5 Å from the plane", "such_places_per_nm2": 2.82, "r²SCAN": {"site_without_the_guest": {"neighbours": "6 Si at a mean 2.71 Å and 5 W at a mean 2.61 Å", "Voronoi_volume_A3": 13.4}, "guest_to_neighbours_A": {"Si": [2.4, 2.42, 2.63, 2.63, 2.68], "W": [2.44, 2.49, 2.53, 2.57, 2.79]}, "guest_Voronoi_volume_A3": 12.5, "largest_move_of_the_host_A": 0.21, "guest_Bader_charge_e": -0.59, "segregation_energy_eV": 0.38}}, {"form": "in place of Si, 3.5 Å from the plane", "such_places_per_nm2": 2.82, "r²SCAN": {"site_without_the_guest": {"neighbours": "5 W at a mean 2.61 Å and 7 Si at a mean 2.78 Å", "Voronoi_volume_A3": 13.4}, "guest_to_neighbours_A": {"Si": [2.4, 2.48, 2.62, 2.63, 2.69], "W": [2.42, 2.5, 2.53, 2.59, 2.77]}, "guest_Voronoi_volume_A3": 12.6, "largest_move_of_the_host_A": 0.17, "guest_Bader_charge_e": -0.58, "segregation_energy_eV": 0.42}}], "lowest_form": {"segregation_energy_eV": {"r²SCAN": 0.09, "RPBE": 0.17}, "agreement": "The methods agree on the sign. In r²SCAN and RPBE the guest prefers the bulk. They span 0.08 eV, or 47% of the largest."}, "cohesion": {"method": "The cell is parted between its two materials by 13 Å of vacuum, with a dipole correction, and relaxed. The change in the work of separation is the guest's energy on the faces less that in its lowest form at the interface (Rice and Wang's measure), so a positive one strengthens it and a negative one embrittles it. This is ideal brittle parting, with no plasticity, and it matters only as far as the guest gathers there. r²SCAN relaxed 7 of the potential's forms on the faces. The two materials stay joined at the cell's second interface.", "lab_check": "This sort missed its lab check, of the sign of a guest's effect on adhesion. With the guest in the lowest form that counted on either face, r²SCAN (in some cases r²SCAN+rVV10) had the right sign in 12 of 13 cases where it lowers a measured adhesion, and in 6 of 11 where it raises one (3 of 11 before we found values on oxides' faces unsound, and stopped counting them). With the guest kept on the wire's face those were 9 of 13 and 9 of 11. Most of the measurements are loose, and a bare face can be far more reactive than a real one.", "doubts": ["Some of these results are doubtful; see the notes after them."], "with_the_guest_on_the_face_of_the_wire": {"form": "in place of Si, in the outermost plane of the face of WSi2", "r²SCAN": {"site_without_the_guest": {"neighbours": "4 Si at a mean 2.62 Å and 4 W at a mean 2.62 Å"}, "guest_off_that_site_A": 0.69, "guest_to_neighbours_A": {"Si": [1.98], "W": [2.26, 2.26, 2.32]}, "largest_move_of_the_host_A": 0.15, "guest_Bader_charge_e": -1.03, "change_in_work_function_eV": 0.02, "segregation_energy_eV": 0.01}, "change_in_work_of_separation_eV_per_guest": {"r²SCAN": -0.08, "RPBE": -0.15}, "at_this_coverage": {"r²SCAN": {"J_m2": -0.02, "percent_of_the_clean_work": -0.5}}, "agreement": "The methods agree on the sign. In r²SCAN and RPBE it lowers the work of this parting, which isn't the easiest. They span 0.07 eV, or 47% of the largest."}, "with_the_guest_on_the_face_of_the_other_material": {"form": "1.0 Å beyond the outermost plane of the face of SiC, with one Si site left empty on the other face", "r²SCAN": {"site_without_the_guest": {"neighbours": "4 Si at a mean 2.62 Å and 4 W at a mean 2.62 Å"}, "guest_to_neighbours_A": {"C": [1.85], "Si": [1.97, 1.97, 1.97]}, "largest_move_of_the_host_A": 0.22, "guest_Bader_charge_e": -1.29, "change_in_work_function_eV": 0.03, "segregation_energy_eV": -0.87}, "change_in_work_of_separation_eV_per_guest": {"r²SCAN": -0.96}, "at_this_coverage": {"r²SCAN": {"J_m2": -0.22, "percent_of_the_clean_work": -6.3}}}, "notes_on_the_results": {"doubts": ["In r²SCAN, PBEsol and RPBE, on the faces, the cell without the guest is magnetic, and the guest can change its moments."]}}, "structure": {"about": "The lowest form at the interface, relaxed in r²SCAN, in Å, from the guest outwards. The interface is normal to z.", "cell": [[9.029, 0.0, 0.0], [4.459, 7.851, 0.0], [-0.456, -0.265, 24.148]], "atoms": "B 0.00 0.00 0.00; Si 1.66 0.97 -0.62; Si -0.54 -0.32 2.02; W -0.65 2.13 -0.43; W 1.53 -1.62 -0.43; W 0.42 0.24 -2.75; Si 0.77 2.26 1.98; Si 2.35 -0.46 1.98; Si -2.96 0.88 -0.52; Si -0.70 -3.01 -0.52; C -0.64 1.37 2.77; C 0.88 -1.24 2.77; Si -1.82 -1.06 -2.63; W -2.98 -1.74 -0.50; C -2.07 -1.21 2.59; Si -1.82 1.55 -2.69; Si 0.45 -2.34 -2.69; Si -2.07 2.26 1.99; Si 0.95 -2.93 1.99; C 2.33 1.35 2.51; Si 1.59 3.52 -0.44; Si 3.84 -0.36 -0.44; Si 2.69 -1.07 -2.68; Si 0.40 2.87 -2.68; Si -3.62 -0.41 1.92; Si -2.14 -2.95 1.92; Si 2.68 1.56 -2.81; W 3.83 2.23 -0.67; C -3.63 1.37 2.54; C -0.60 -3.84 2.54; Si 3.87 2.25 1.85; Si -0.64 1.38 4.60; Si 0.88 -1.25 4.61; W -4.09 0.25 -2.78; W -1.80 -3.69 -2.78; Si -0.68 -0.40 -4.99; Si -2.11 -1.23 4.52; Si 2.35 1.36 4.45; C 0.88 0.51 5.19; Si 1.55 0.90 -5.00; Si -4.05 -2.36 -2.67; W -0.70 2.22 -5.00; W 1.59 -1.71 -5.00; C -2.16 0.50 5.18; C -0.63 -2.13 5.18; Si -2.95 0.91 -4.99; Si -0.67 -3.01 -4.99; C -5.13 -1.24 2.65; C -3.61 -3.85 2.65; Si -3.65 1.37 4.47; Si -0.60 -3.86 4.47; Si -5.17 -3.01 -0.30; W -2.93 -1.70 -5.00; C -0.66 3.13 5.22; C 2.40 -2.13 5.22; Si -5.13 -2.99 2.05; Si 1.55 3.53 -5.00; Si 3.84 -0.40 -5.00; Si 4.95 2.88 -2.77; C 2.36 3.10 5.11; C 3.86 0.51 5.11; C -3.63 -2.12 5.14; W 3.82 2.22 -5.03; Si -5.14 -1.24 4.53; Si -3.62 -3.87 4.53; Si 6.03 3.51 -0.44; Si 0.87 0.50 7.06; W 0.45 0.26 -7.27; Si -2.16 0.49 7.06; Si -0.63 -2.13 7.06; Si -1.80 -1.05 -7.27; Si -1.81 1.57 -7.28; Si 0.48 -2.35 -7.28; C -0.63 -0.37 7.68; W -6.30 -3.67 -2.71; Si -0.68 3.12 7.10; Si -5.18 -3.02 -4.97; Si 2.38 -2.14 7.10; Si 0.43 2.87 -7.28; Si 2.71 -1.05 -7.28; Si 2.70 1.57 -7.29; Si 2.34 3.10 7.01; Si 3.86 0.50 7.01; C 0.83 2.24 7.69; C 2.37 -0.39 7.69; C 5.35 3.11 5.16; C -6.62 -3.86 2.69; Si -3.65 -2.13 7.03; W -4.06 0.26 -7.26; W -1.78 -3.67 -7.26; C -2.18 2.22 7.75; C 0.86 -3.00 7.75; C -3.67 -0.38 7.64; C -2.14 -3.01 7.64; Si 6.08 3.54 -4.99; Si -4.03 -2.35 -7.27; C 3.84 2.23 7.67; Si -6.63 -3.86 4.56; Si 4.93 2.87 -7.29; Si 5.35 3.11 7.07; Si -0.63 -0.37 9.57; Si -0.65 -0.38 -9.62; C -5.13 -2.99 7.76; W -0.68 2.23 -9.51; Si 1.57 0.91 -9.62; W 1.60 -1.70 -9.51; Si 0.84 2.25 9.56; Si 2.37 -0.39 9.56; Si -2.94 0.89 -9.56; Si -0.67 -3.00 -9.56; W -2.91 -1.70 -9.50; Si -2.19 2.23 9.69; Si 0.86 -3.02 9.69; Si -3.68 -0.39 9.51; Si -2.15 -3.01 9.51; W -6.29 -3.66 -7.24; Si 1.58 3.53 -9.59; Si 3.85 -0.37 -9.58; C -2.15 -1.26 10.06; C -0.63 1.35 10.31; C 0.86 -1.22 10.31; C 2.32 1.35 10.12; W 3.83 2.22 -9.52; Si 3.83 2.22 9.56; C -3.73 1.30 10.25; C -0.71 -3.90 10.25; Si -5.15 -3.00 -9.50; Si -5.15 -3.00 9.68; C -5.14 -1.22 10.26; C -3.59 -3.88 10.26; W 0.47 0.27 -11.79; Si 6.08 3.53 -9.50; Si -1.83 1.57 -11.77; Si 0.47 -2.37 -11.77; Si -2.21 -1.29 11.93; Si 0.41 2.89 -11.87; Si 2.72 -1.08 -11.87; Si 2.28 1.32 12.00; W -4.04 0.25 -11.83; W -1.77 -3.64 -11.83; Si -4.00 -2.33 -11.72; C -6.66 -3.88 10.27; Si 4.98 2.89 -11.77; W -6.26 -3.65 -11.65"}, "notes_on_the_results": {"doubts": ["In PBEsol, at the interface, there's no value. Another form or spin state lies over 0.05 eV below r²SCAN's lowest there, in that method."]}, "run_times": ["relaxations with the learned potential PET-MAD, which propose the guest's sites, 3 runs (81 to 144 atoms): 51 to 140 s each on 16 vCPUs (AMD EPYC, Intel Xeon).", "r²SCAN relaxation, 23 runs (81 to 144 atoms): 38 to 1,977 s each on 8 vCPUs (AMD EPYC, AMD EPYC 9755, Intel Xeon).", "r²SCAN single point, with a search for lower electronic states, in the DFT code, 4 runs (81 atoms): 194 to 524 s each on 8 vCPUs (AMD EPYC, Intel Xeon).", "PBEsol stresses of the perfect crystal, for its lattice, in the DFT code (3 atoms): 22 s on 16 vCPUs (AMD EPYC).", "PBEsol single point, with a search for lower electronic states, in the DFT code, 4 runs (81 atoms): 87 to 320 s each on 8 vCPUs (AMD EPYC, Intel Xeon).", "RPBE stresses of the perfect crystal, for its lattice, in the DFT code (3 atoms): 25 s on 16 vCPUs (AMD EPYC).", "RPBE single point, with a search for lower electronic states, in the DFT code, 4 runs (81 atoms): 93 to 248 s each on 8 vCPUs (AMD EPYC, Intel Xeon).", "r²SCAN single point, with a search for lower electronic states, in the DFT code, 7 runs (144 atoms): 238 to 794 s each on 16 vCPUs (AMD EPYC, Intel Xeon).", "PBEsol single point, with a search for lower electronic states, in the DFT code (144 atoms): 322 s on 16 vCPUs (Intel Xeon).", "PBEsol single point, with a search for lower electronic states, in the DFT code, 2 runs (144 atoms): 21 to 45 s each on one H200.", "RPBE single point, with a search for lower electronic states, in the DFT code (144 atoms): 334 s on 16 vCPUs (Intel Xeon).", "RPBE single point, with a search for lower electronic states, in the DFT code, 2 runs (144 atoms): 16 to 47 s each on one H200.", "r²SCAN single point, with a search for lower electronic states, in the DFT code (144 atoms): 60 s on one H200.", "r²SCAN single point, with a search for lower electronic states, in the DFT code, 4 runs (144 to 432 atoms): 43 to 97 s each on one H100.", "PBEsol single point, with a search for lower electronic states, in the DFT code, 4 runs (144 to 432 atoms): 23 to 53 s each on one H100.", "RPBE single point, with a search for lower electronic states, in the DFT code, 4 runs (144 to 432 atoms): 22 to 55 s each on one H100.", "r²SCAN relaxation (432 atoms): 13 s on one H100."]}